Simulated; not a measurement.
{"series": "A dangling bond takes a halogen from a molecule (the etchant: NF₃; the atom's end groups: none; the atom's bonds to the solid: 3)", "what_changes": "the surface and its site", "about": "These values are gathered from the members' own records, and the series may have further members that aren't given here. A pair of members is compared in the methods that have both. The methods disagree on it if two put it in opposite orders, each by more than any stated margin, and it's otherwise too close to tell if one is within that margin. Signs are counted likewise. A percentage is null where the mean size is within the margin. Agreement between methods doesn't show that they're right.", "quantities": [{"quantity": "the barrier from the lowest earlier minimum on the surface to the saddle, in eV", "methods_and_checks": ["Plane-wave PAW DFT on slabs in VASP 6.6.1, with no zero-point terms. A learned potential proposed the structures, r²SCAN+rVV10 converged them, and any other method is a single point on those. For five abstractions of H from silanes and germane by H or Br atoms in the gas, whose measured activation energies are 0.03 to 0.22 eV, r²SCAN+rVV10 and HSE06-D3(BJ) gave no barrier, and CCSD(T) on r²SCAN+rVV10's paths was 67% too low, so all missed our mark. These checks, and any counts of repeated searches, are from calculations in our DFT code, another code. The quickest 26 of 28 steps that were searched afresh in both codes had the same sort of outcome, though in one a search found only a part of the path. Their r²SCAN+rVV10 barriers and other energies differed by a mean 0.018 eV (under 2%), and by at most 0.05 eV but for two reaction energies (0.13 and 0.28 eV), whose searches probably found different products. The other 2 weren't compared. RPBE has no dispersion term, so can put a state that dispersion binds, as it does a large adsorbed molecule, far too high. The methods' agreement is therefore also counted without it. A value “on a cluster” is a hybrid's on the slab, corrected to the named method on a cluster that is cut from it, and so isn't independent of that hybrid's."], "members": [{"member": "4H-SiC(0001), with one H on each top Si atom; site 1; (*C)₃Si", "note": "Its own record lists a doubt.", "r²SCAN+rVV10": 0.09, "CCSD(T) on a cluster": 0.31, "HSE06-D3(BJ)": 0.21, "rev-vdW-DF2": 0.03, "RPBE": 0.08, "ωB97M-V on a cluster": 0.28}, {"member": "Ge(100)-(2×1), with one H on each dimer atom; site 1; (*Ge)₂(*GeH)Ge", "note": "Its own record lists a doubt.", "r²SCAN+rVV10": 0.18, "HSE06-D3(BJ)": 0.33, "rev-vdW-DF2": 0.06, "RPBE": 0.05, "ωB97M-V on a cluster": 0.44}, {"member": "Ge(110), with one H on each top Ge atom; site 1; (*Ge)(*GeH)₂Ge", "note": "Its own record lists a doubt.", "r²SCAN+rVV10": 0.13, "HSE06-D3(BJ)": 0.28, "rev-vdW-DF2": 0.05, "RPBE": 0.14, "ωB97M-V on a cluster": 0.36}, {"member": "Ge(111), with one H on each top Ge atom; site 1; (*Ge)₃Ge", "note": "Its own record lists a doubt.", "r²SCAN+rVV10": 0.15, "HSE06-D3(BJ)": 0.3, "rev-vdW-DF2": 0.05, "RPBE": 0.03, "ωB97M-V on a cluster": 0.4}, {"member": "Si(100)-(2×1), with one Cl on each dimer atom; site 1; (*Si)₂(*SiCl)Si", "note": "Its own record lists a doubt.", "r²SCAN+rVV10": 0.12, "CCSD(T) on a cluster": 0.38, "HSE06-D3(BJ)": 0.26, "rev-vdW-DF2": 0.03, "RPBE": 0.08, "ωB97M-V on a cluster": 0.35}, {"member": "Si(100)-(2×1), with one F on each dimer atom; site 1; (*Si)₂(*SiF)Si", "note": "Its own record lists a doubt.", "r²SCAN+rVV10": 0.2, "CCSD(T) on a cluster": 0.44, "HSE06-D3(BJ)": 0.29, "rev-vdW-DF2": 0.06, "RPBE": -0.02, "ωB97M-V on a cluster": 0.41}, {"member": "Si(100)-(2×1), with one H on each dimer atom; site 1; (*Si)₂(*SiH)Si", "note": "Its own record lists a doubt.", "r²SCAN+rVV10": 0.14, "CCSD(T) on a cluster": 0.34, "HSE06-D3(BJ)": 0.26, "rev-vdW-DF2": 0.02, "RPBE": 0.02, "ωB97M-V on a cluster": 0.34}, {"member": "Si(110), with one H on each top Si atom; site 1; (*Si)(*SiH)₂Si", "note": "Its own record lists a doubt.", "r²SCAN+rVV10": 0.11, "CCSD(T) on a cluster": 0.31, "HSE06-D3(BJ)": 0.25, "rev-vdW-DF2": 0.01, "RPBE": 0.11, "ωB97M-V on a cluster": 0.31}, {"member": "Si(111), with one H on each top Si atom; site 1; (*Si)₃Si", "note": "Its own record lists a doubt.", "r²SCAN+rVV10": 0.15, "CCSD(T) on a cluster": 0.36, "HSE06-D3(BJ)": 0.29, "rev-vdW-DF2": 0.04, "RPBE": 0.02, "ωB97M-V on a cluster": 0.36}, {"member": "Si₀.₅Ge₀.₅(100)-(2×1), with one H on each dimer atom; site 1; (*Ge)₂(*SiH)Ge", "note": "Its own record lists a doubt.", "r²SCAN+rVV10": 0.16, "HSE06-D3(BJ)": 0.32, "rev-vdW-DF2": 0.06, "RPBE": 0.06, "ωB97M-V on a cluster": 0.43}], "agreement": {"margin": 0.03, "all methods but CCSD(T) on a cluster and RPBE and ωB97M-V on a cluster": {"on_each_member's_sign": {"agree": 6, "disagree": 0, "too_close_to_tell": 4}, "on_each_pair's_order": {"agree": 5, "disagree": 0, "too_close_to_tell": 40}}, "all methods": {"on_each_member's_sign": {"agree": 3, "disagree": 0, "too_close_to_tell": 7}, "on_each_pair's_order": {"agree": 0, "disagree": 19, "too_close_to_tell": 26}}, "HSE06-D3(BJ) against r²SCAN+rVV10": {"on_each_member's_sign": {"agree": 10, "disagree": 0}, "on_each_pair's_order": {"agree": 16, "disagree": 0, "too_close_to_tell": 29}, "mean_difference": 0.136, "mean_absolute_difference_as_percent_of_the_mean_size": 95.1, "mean_absolute_difference_in_changes_between_members_as_percent_of_their_mean_size": 58.3}, "rev-vdW-DF2 against r²SCAN+rVV10": {"on_each_member's_sign": {"agree": 6, "disagree": 0, "too_close_to_tell": 4}, "on_each_pair's_order": {"agree": 6, "disagree": 0, "too_close_to_tell": 39}, "mean_difference": -0.102, "mean_absolute_difference_as_percent_of_the_mean_size": 71.3, "mean_absolute_difference_in_changes_between_members_as_percent_of_their_mean_size": 67.4}, "RPBE against r²SCAN+rVV10": {"on_each_member's_sign": {"agree": 6, "disagree": 0, "too_close_to_tell": 4}, "on_each_pair's_order": {"agree": 1, "disagree": 16, "too_close_to_tell": 28}, "mean_difference": -0.086, "mean_absolute_difference_as_percent_of_the_mean_size": 61.5, "mean_absolute_difference_in_changes_between_members_as_percent_of_their_mean_size": 219.4}, "ωB97M-V on a cluster against r²SCAN+rVV10": {"on_each_member's_sign": {"agree": 10, "disagree": 0}, "on_each_pair's_order": {"agree": 20, "disagree": 0, "too_close_to_tell": 25}, "mean_difference": 0.225, "mean_absolute_difference_as_percent_of_the_mean_size": 157.3, "mean_absolute_difference_in_changes_between_members_as_percent_of_their_mean_size": 84.0}, "CCSD(T) on a cluster against r²SCAN+rVV10": {"on_each_member's_sign": {"agree": 6, "disagree": 0}, "on_each_pair's_order": {"agree": 7, "disagree": 0, "too_close_to_tell": 8}, "mean_difference": 0.222, "mean_absolute_difference_as_percent_of_the_mean_size": 164.2, "mean_absolute_difference_in_changes_between_members_as_percent_of_their_mean_size": 62.3}}}, {"quantity": "the largest rise on the whole way from the reactants to the products, any desorption included, in eV", "methods_and_checks": ["Plane-wave PAW DFT on slabs in VASP 6.6.1, with no zero-point terms. A learned potential proposed the structures, r²SCAN+rVV10 converged them, and any other method is a single point on those. For five abstractions of H from silanes and germane by H or Br atoms in the gas, whose measured activation energies are 0.03 to 0.22 eV, r²SCAN+rVV10 and HSE06-D3(BJ) gave no barrier, and CCSD(T) on r²SCAN+rVV10's paths was 67% too low, so all missed our mark. These checks, and any counts of repeated searches, are from calculations in our DFT code, another code. The quickest 26 of 28 steps that were searched afresh in both codes had the same sort of outcome, though in one a search found only a part of the path. Their r²SCAN+rVV10 barriers and other energies differed by a mean 0.018 eV (under 2%), and by at most 0.05 eV but for two reaction energies (0.13 and 0.28 eV), whose searches probably found different products. The other 2 weren't compared. RPBE has no dispersion term, so can put a state that dispersion binds, as it does a large adsorbed molecule, far too high. The methods' agreement is therefore also counted without it. A value “on a cluster” is a hybrid's on the slab, corrected to the named method on a cluster that is cut from it, and so isn't independent of that hybrid's."], "members": [{"member": "4H-SiC(0001), with one H on each top Si atom; site 1; (*C)₃Si", "note": "Its own record lists a doubt.", "r²SCAN+rVV10": 0.14, "CCSD(T) on a cluster": 0.31, "HSE06-D3(BJ)": 0.21, "rev-vdW-DF2": 0.12, "RPBE": 0.13, "ωB97M-V on a cluster": 0.28}, {"member": "Ge(100)-(2×1), with one H on each dimer atom; site 1; (*Ge)₂(*GeH)Ge", "note": "Its own record lists a doubt.", "r²SCAN+rVV10": 0.18, "HSE06-D3(BJ)": 0.33, "rev-vdW-DF2": 0.13, "RPBE": 0.15, "ωB97M-V on a cluster": 0.44}, {"member": "Ge(110), with one H on each top Ge atom; site 1; (*Ge)(*GeH)₂Ge", "note": "Its own record lists a doubt.", "r²SCAN+rVV10": 0.15, "HSE06-D3(BJ)": 0.28, "rev-vdW-DF2": 0.12, "RPBE": 0.22, "ωB97M-V on a cluster": 0.36}, {"member": "Ge(111), with one H on each top Ge atom; site 1; (*Ge)₃Ge", "note": "Its own record lists a doubt.", "r²SCAN+rVV10": 0.16, "HSE06-D3(BJ)": 0.3, "rev-vdW-DF2": 0.12, "RPBE": 0.13, "ωB97M-V on a cluster": 0.4}, {"member": "Si(100)-(2×1), with one Cl on each dimer atom; site 1; (*Si)₂(*SiCl)Si", "note": "Its own record lists a doubt.", "r²SCAN+rVV10": 0.15, "CCSD(T) on a cluster": 0.38, "HSE06-D3(BJ)": 0.26, "rev-vdW-DF2": 0.12, "RPBE": 0.16, "ωB97M-V on a cluster": 0.35}, {"member": "Si(100)-(2×1), with one F on each dimer atom; site 1; (*Si)₂(*SiF)Si", "note": "Its own record lists a doubt.", "r²SCAN+rVV10": 0.2, "CCSD(T) on a cluster": 0.44, "HSE06-D3(BJ)": 0.29, "rev-vdW-DF2": 0.12, "RPBE": 0.2, "ωB97M-V on a cluster": 0.41}, {"member": "Si(100)-(2×1), with one H on each dimer atom; site 1; (*Si)₂(*SiH)Si", "note": "Its own record lists a doubt.", "r²SCAN+rVV10": 0.18, "CCSD(T) on a cluster": 0.34, "HSE06-D3(BJ)": 0.26, "rev-vdW-DF2": 0.13, "RPBE": 0.16, "ωB97M-V on a cluster": 0.34}, {"member": "Si(110), with one H on each top Si atom; site 1; (*Si)(*SiH)₂Si", "note": "Its own record lists a doubt.", "r²SCAN+rVV10": 0.14, "CCSD(T) on a cluster": 0.31, "HSE06-D3(BJ)": 0.25, "rev-vdW-DF2": 0.12, "RPBE": 0.18, "ωB97M-V on a cluster": 0.31}, {"member": "Si(111), with one H on each top Si atom; site 1; (*Si)₃Si", "note": "Its own record lists a doubt.", "r²SCAN+rVV10": 0.15, "CCSD(T) on a cluster": 0.36, "HSE06-D3(BJ)": 0.29, "rev-vdW-DF2": 0.12, "RPBE": 0.17, "ωB97M-V on a cluster": 0.36}, {"member": "Si₀.₅Ge₀.₅(100)-(2×1), with one H on each dimer atom; site 1; (*Ge)₂(*SiH)Ge", "note": "Its own record lists a doubt.", "r²SCAN+rVV10": 0.21, "HSE06-D3(BJ)": 0.32, "rev-vdW-DF2": 0.16, "RPBE": 0.17, "ωB97M-V on a cluster": 0.43}], "agreement": {"margin": 0.03, "all methods but CCSD(T) on a cluster and RPBE and ωB97M-V on a cluster": {"on_each_member's_sign": {"agree": 10, "disagree": 0}, "on_each_pair's_order": {"agree": 4, "disagree": 0, "too_close_to_tell": 41}}, "all methods": {"on_each_member's_sign": {"agree": 10, "disagree": 0}, "on_each_pair's_order": {"agree": 1, "disagree": 6, "too_close_to_tell": 38}}, "HSE06-D3(BJ) against r²SCAN+rVV10": {"on_each_member's_sign": {"agree": 10, "disagree": 0}, "on_each_pair's_order": {"agree": 9, "disagree": 0, "too_close_to_tell": 36}, "mean_difference": 0.113, "mean_absolute_difference_as_percent_of_the_mean_size": 68.1, "mean_absolute_difference_in_changes_between_members_as_percent_of_their_mean_size": null}, "rev-vdW-DF2 against r²SCAN+rVV10": {"on_each_member's_sign": {"agree": 10, "disagree": 0}, "on_each_pair's_order": {"agree": 6, "disagree": 0, "too_close_to_tell": 39}, "mean_difference": -0.04, "mean_absolute_difference_as_percent_of_the_mean_size": 24.1, "mean_absolute_difference_in_changes_between_members_as_percent_of_their_mean_size": null}, "RPBE against r²SCAN+rVV10": {"on_each_member's_sign": {"agree": 10, "disagree": 0}, "on_each_pair's_order": {"agree": 5, "disagree": 1, "too_close_to_tell": 39}, "mean_difference": 0.001, "mean_absolute_difference_as_percent_of_the_mean_size": 16.3, "mean_absolute_difference_in_changes_between_members_as_percent_of_their_mean_size": null}, "ωB97M-V on a cluster against r²SCAN+rVV10": {"on_each_member's_sign": {"agree": 10, "disagree": 0}, "on_each_pair's_order": {"agree": 13, "disagree": 0, "too_close_to_tell": 32}, "mean_difference": 0.202, "mean_absolute_difference_as_percent_of_the_mean_size": 121.7, "mean_absolute_difference_in_changes_between_members_as_percent_of_their_mean_size": null}, "CCSD(T) on a cluster against r²SCAN+rVV10": {"on_each_member's_sign": {"agree": 6, "disagree": 0}, "on_each_pair's_order": {"agree": 4, "disagree": 0, "too_close_to_tell": 11}, "mean_difference": 0.197, "mean_absolute_difference_as_percent_of_the_mean_size": 122.9, "mean_absolute_difference_in_changes_between_members_as_percent_of_their_mean_size": null}}}, {"quantity": "the saddle's energy from the gas, in eV", "methods_and_checks": ["Plane-wave PAW DFT on slabs in VASP 6.6.1, with no zero-point terms. A learned potential proposed the structures, r²SCAN+rVV10 converged them, and any other method is a single point on those. For five abstractions of H from silanes and germane by H or Br atoms in the gas, whose measured activation energies are 0.03 to 0.22 eV, r²SCAN+rVV10 and HSE06-D3(BJ) gave no barrier, and CCSD(T) on r²SCAN+rVV10's paths was 67% too low, so all missed our mark. These checks, and any counts of repeated searches, are from calculations in our DFT code, another code. The quickest 26 of 28 steps that were searched afresh in both codes had the same sort of outcome, though in one a search found only a part of the path. Their r²SCAN+rVV10 barriers and other energies differed by a mean 0.018 eV (under 2%), and by at most 0.05 eV but for two reaction energies (0.13 and 0.28 eV), whose searches probably found different products. The other 2 weren't compared. RPBE has no dispersion term, so can put a state that dispersion binds, as it does a large adsorbed molecule, far too high. The methods' agreement is therefore also counted without it. A value “on a cluster” is a hybrid's on the slab, corrected to the named method on a cluster that is cut from it, and so isn't independent of that hybrid's."], "members": [{"member": "4H-SiC(0001), with one H on each top Si atom; site 1; (*C)₃Si", "note": "Its own record lists a doubt.", "r²SCAN+rVV10": -0.06, "CCSD(T) on a cluster": 0.19, "HSE06-D3(BJ)": 0.08, "rev-vdW-DF2": -0.12, "RPBE": 0.13, "ωB97M-V on a cluster": 0.17}, {"member": "Ge(100)-(2×1), with one H on each dimer atom; site 1; (*Ge)₂(*GeH)Ge", "note": "Its own record lists a doubt.", "r²SCAN+rVV10": 0.02, "HSE06-D3(BJ)": 0.2, "rev-vdW-DF2": -0.08, "RPBE": 0.15, "ωB97M-V on a cluster": 0.31}, {"member": "Ge(110), with one H on each top Ge atom; site 1; (*Ge)(*GeH)₂Ge", "note": "Its own record lists a doubt.", "r²SCAN+rVV10": -0.02, "HSE06-D3(BJ)": 0.16, "rev-vdW-DF2": -0.08, "RPBE": 0.22, "ωB97M-V on a cluster": 0.25}, {"member": "Ge(111), with one H on each top Ge atom; site 1; (*Ge)₃Ge", "note": "Its own record lists a doubt.", "r²SCAN+rVV10": -0.01, "HSE06-D3(BJ)": 0.18, "rev-vdW-DF2": -0.1, "RPBE": 0.13, "ωB97M-V on a cluster": 0.27}, {"member": "Si(100)-(2×1), with one Cl on each dimer atom; site 1; (*Si)₂(*SiCl)Si", "note": "Its own record lists a doubt.", "r²SCAN+rVV10": -0.06, "CCSD(T) on a cluster": 0.25, "HSE06-D3(BJ)": 0.13, "rev-vdW-DF2": -0.13, "RPBE": 0.16, "ωB97M-V on a cluster": 0.23}, {"member": "Si(100)-(2×1), with one F on each dimer atom; site 1; (*Si)₂(*SiF)Si", "note": "Its own record lists a doubt.", "r²SCAN+rVV10": -0.06, "CCSD(T) on a cluster": 0.31, "HSE06-D3(BJ)": 0.16, "rev-vdW-DF2": -0.13, "RPBE": 0.19, "ωB97M-V on a cluster": 0.28}, {"member": "Si(100)-(2×1), with one H on each dimer atom; site 1; (*Si)₂(*SiH)Si", "note": "Its own record lists a doubt.", "r²SCAN+rVV10": -0.03, "CCSD(T) on a cluster": 0.23, "HSE06-D3(BJ)": 0.15, "rev-vdW-DF2": -0.12, "RPBE": 0.16, "ωB97M-V on a cluster": 0.22}, {"member": "Si(110), with one H on each top Si atom; site 1; (*Si)(*SiH)₂Si", "note": "Its own record lists a doubt.", "r²SCAN+rVV10": -0.03, "CCSD(T) on a cluster": 0.22, "HSE06-D3(BJ)": 0.15, "rev-vdW-DF2": -0.11, "RPBE": 0.18, "ωB97M-V on a cluster": 0.22}, {"member": "Si(111), with one H on each top Si atom; site 1; (*Si)₃Si", "note": "Its own record lists a doubt.", "r²SCAN+rVV10": -0.02, "CCSD(T) on a cluster": 0.24, "HSE06-D3(BJ)": 0.17, "rev-vdW-DF2": -0.11, "RPBE": 0.17, "ωB97M-V on a cluster": 0.24}, {"member": "Si₀.₅Ge₀.₅(100)-(2×1), with one H on each dimer atom; site 1; (*Ge)₂(*SiH)Ge", "note": "Its own record lists a doubt.", "r²SCAN+rVV10": -0.01, "HSE06-D3(BJ)": 0.19, "rev-vdW-DF2": -0.1, "RPBE": 0.17, "ωB97M-V on a cluster": 0.29}], "agreement": {"margin": 0.03, "all methods but CCSD(T) on a cluster and RPBE and ωB97M-V on a cluster": {"on_each_member's_sign": {"agree": 0, "disagree": 10}, "on_each_pair's_order": {"agree": 5, "disagree": 0, "too_close_to_tell": 40}}, "all methods": {"on_each_member's_sign": {"agree": 0, "disagree": 10}, "on_each_pair's_order": {"agree": 1, "disagree": 6, "too_close_to_tell": 38}}, "HSE06-D3(BJ) against r²SCAN+rVV10": {"on_each_member's_sign": {"agree": 0, "disagree": 3, "too_close_to_tell": 7}, "on_each_pair's_order": {"agree": 13, "disagree": 0, "too_close_to_tell": 32}, "mean_difference": 0.185, "mean_absolute_difference_as_percent_of_the_mean_size": 578.1, "mean_absolute_difference_in_changes_between_members_as_percent_of_their_mean_size": 69.9}, "rev-vdW-DF2 against r²SCAN+rVV10": {"on_each_member's_sign": {"agree": 3, "disagree": 0, "too_close_to_tell": 7}, "on_each_pair's_order": {"agree": 7, "disagree": 0, "too_close_to_tell": 38}, "mean_difference": -0.08, "mean_absolute_difference_as_percent_of_the_mean_size": 250.0, "mean_absolute_difference_in_changes_between_members_as_percent_of_their_mean_size": 54.4}, "RPBE against r²SCAN+rVV10": {"on_each_member's_sign": {"agree": 0, "disagree": 3, "too_close_to_tell": 7}, "on_each_pair's_order": {"agree": 4, "disagree": 3, "too_close_to_tell": 38}, "mean_difference": 0.194, "mean_absolute_difference_as_percent_of_the_mean_size": 606.2, "mean_absolute_difference_in_changes_between_members_as_percent_of_their_mean_size": 150.0}, "ωB97M-V on a cluster against r²SCAN+rVV10": {"on_each_member's_sign": {"agree": 0, "disagree": 3, "too_close_to_tell": 7}, "on_each_pair's_order": {"agree": 12, "disagree": 1, "too_close_to_tell": 32}, "mean_difference": 0.276, "mean_absolute_difference_as_percent_of_the_mean_size": 862.5, "mean_absolute_difference_in_changes_between_members_as_percent_of_their_mean_size": 120.6}, "CCSD(T) on a cluster against r²SCAN+rVV10": {"on_each_member's_sign": {"agree": 0, "disagree": 3, "too_close_to_tell": 3}, "on_each_pair's_order": {"agree": 1, "disagree": 1, "too_close_to_tell": 13}, "mean_difference": 0.283, "mean_absolute_difference_as_percent_of_the_mean_size": 653.8, "mean_absolute_difference_in_changes_between_members_as_percent_of_their_mean_size": null}}}, {"quantity": "the adsorption energy, in eV", "methods_and_checks": ["Plane-wave PAW DFT on slabs in VASP 6.6.1, with no zero-point terms. A learned potential proposed the structures, r²SCAN+rVV10 converged them, and any other method is a single point on those. For five abstractions of H from silanes and germane by H or Br atoms in the gas, whose measured activation energies are 0.03 to 0.22 eV, r²SCAN+rVV10 and HSE06-D3(BJ) gave no barrier, and CCSD(T) on r²SCAN+rVV10's paths was 67% too low, so all missed our mark. These checks, and any counts of repeated searches, are from calculations in our DFT code, another code. The quickest 26 of 28 steps that were searched afresh in both codes had the same sort of outcome, though in one a search found only a part of the path. Their r²SCAN+rVV10 barriers and other energies differed by a mean 0.018 eV (under 2%), and by at most 0.05 eV but for two reaction energies (0.13 and 0.28 eV), whose searches probably found different products. The other 2 weren't compared. RPBE has no dispersion term, so can put a state that dispersion binds, as it does a large adsorbed molecule, far too high. The methods' agreement is therefore also counted without it. A value “on a cluster” is a hybrid's on the slab, corrected to the named method on a cluster that is cut from it, and so isn't independent of that hybrid's."], "members": [{"member": "4H-SiC(0001), with one H on each top Si atom; site 1; (*C)₃Si", "note": "Its own record lists a doubt.", "r²SCAN+rVV10": -0.15, "CCSD(T) on a cluster": -0.12, "HSE06-D3(BJ)": -0.13, "rev-vdW-DF2": -0.14, "RPBE": 0.05, "ωB97M-V on a cluster": -0.11}, {"member": "Ge(100)-(2×1), with one H on each dimer atom; site 1; (*Ge)₂(*GeH)Ge", "note": "Its own record lists a doubt.", "r²SCAN+rVV10": -0.16, "HSE06-D3(BJ)": -0.13, "rev-vdW-DF2": -0.14, "RPBE": 0.11, "ωB97M-V on a cluster": -0.13}, {"member": "Ge(110), with one H on each top Ge atom; site 1; (*Ge)(*GeH)₂Ge", "note": "Its own record lists a doubt.", "r²SCAN+rVV10": -0.15, "HSE06-D3(BJ)": -0.12, "rev-vdW-DF2": -0.13, "RPBE": 0.07, "ωB97M-V on a cluster": -0.12}, {"member": "Ge(111), with one H on each top Ge atom; site 1; (*Ge)₃Ge", "note": "Its own record lists a doubt.", "r²SCAN+rVV10": -0.16, "HSE06-D3(BJ)": -0.12, "rev-vdW-DF2": -0.15, "RPBE": 0.09, "ωB97M-V on a cluster": -0.12}, {"member": "Si(100)-(2×1), with one Cl on each dimer atom; site 1; (*Si)₂(*SiCl)Si", "note": "Its own record lists a doubt.", "r²SCAN+rVV10": -0.19, "CCSD(T) on a cluster": -0.12, "HSE06-D3(BJ)": -0.13, "rev-vdW-DF2": -0.16, "RPBE": 0.09, "ωB97M-V on a cluster": -0.13}, {"member": "Si(100)-(2×1), with one F on each dimer atom; site 1; (*Si)₂(*SiF)Si", "note": "Its own record lists a doubt.", "r²SCAN+rVV10": -0.27, "CCSD(T) on a cluster": -0.13, "HSE06-D3(BJ)": -0.13, "rev-vdW-DF2": -0.19, "RPBE": 0.2, "ωB97M-V on a cluster": -0.13}, {"member": "Si(100)-(2×1), with one H on each dimer atom; site 1; (*Si)₂(*SiH)Si", "note": "Its own record lists a doubt.", "r²SCAN+rVV10": -0.17, "CCSD(T) on a cluster": -0.11, "HSE06-D3(BJ)": -0.11, "rev-vdW-DF2": -0.14, "RPBE": 0.14, "ωB97M-V on a cluster": -0.11}, {"member": "Si(110), with one H on each top Si atom; site 1; (*Si)(*SiH)₂Si", "note": "Its own record lists a doubt.", "r²SCAN+rVV10": -0.14, "CCSD(T) on a cluster": -0.1, "HSE06-D3(BJ)": -0.1, "rev-vdW-DF2": -0.13, "RPBE": 0.07, "ωB97M-V on a cluster": -0.09}, {"member": "Si(111), with one H on each top Si atom; site 1; (*Si)₃Si", "note": "Its own record lists a doubt.", "r²SCAN+rVV10": -0.17, "CCSD(T) on a cluster": -0.12, "HSE06-D3(BJ)": -0.12, "rev-vdW-DF2": -0.15, "RPBE": 0.15, "ωB97M-V on a cluster": -0.12}, {"member": "Si₀.₅Ge₀.₅(100)-(2×1), with one H on each dimer atom; site 1; (*Ge)₂(*SiH)Ge", "note": "Its own record lists a doubt.", "r²SCAN+rVV10": -0.17, "HSE06-D3(BJ)": -0.14, "rev-vdW-DF2": -0.15, "RPBE": 0.11, "ωB97M-V on a cluster": -0.14}], "agreement": {"margin": 0.03, "all methods but CCSD(T) on a cluster and RPBE and ωB97M-V on a cluster": {"on_each_member's_sign": {"agree": 10, "disagree": 0}, "on_each_pair's_order": {"agree": 0, "disagree": 0, "too_close_to_tell": 45}}, "all methods": {"on_each_member's_sign": {"agree": 0, "disagree": 10}, "on_each_pair's_order": {"agree": 0, "disagree": 12, "too_close_to_tell": 33}}, "HSE06-D3(BJ) against r²SCAN+rVV10": {"on_each_member's_sign": {"agree": 10, "disagree": 0}, "on_each_pair's_order": {"agree": 0, "disagree": 0, "too_close_to_tell": 45}, "mean_difference": 0.05, "mean_absolute_difference_as_percent_of_the_mean_size": 28.9, "mean_absolute_difference_in_changes_between_members_as_percent_of_their_mean_size": 94.3}, "rev-vdW-DF2 against r²SCAN+rVV10": {"on_each_member's_sign": {"agree": 10, "disagree": 0}, "on_each_pair's_order": {"agree": 8, "disagree": 0, "too_close_to_tell": 37}, "mean_difference": 0.025, "mean_absolute_difference_as_percent_of_the_mean_size": 14.5, "mean_absolute_difference_in_changes_between_members_as_percent_of_their_mean_size": 54.7}, "RPBE against r²SCAN+rVV10": {"on_each_member's_sign": {"agree": 0, "disagree": 10}, "on_each_pair's_order": {"agree": 0, "disagree": 10, "too_close_to_tell": 35}, "mean_difference": 0.281, "mean_absolute_difference_as_percent_of_the_mean_size": 162.4, "mean_absolute_difference_in_changes_between_members_as_percent_of_their_mean_size": 235.8}, "ωB97M-V on a cluster against r²SCAN+rVV10": {"on_each_member's_sign": {"agree": 10, "disagree": 0}, "on_each_pair's_order": {"agree": 2, "disagree": 0, "too_close_to_tell": 43}, "mean_difference": 0.053, "mean_absolute_difference_as_percent_of_the_mean_size": 30.6, "mean_absolute_difference_in_changes_between_members_as_percent_of_their_mean_size": 87.4}, "CCSD(T) on a cluster against r²SCAN+rVV10": {"on_each_member's_sign": {"agree": 6, "disagree": 0}, "on_each_pair's_order": {"agree": 0, "disagree": 0, "too_close_to_tell": 15}, "mean_difference": 0.065, "mean_absolute_difference_as_percent_of_the_mean_size": 35.8, "mean_absolute_difference_in_changes_between_members_as_percent_of_their_mean_size": 84.4}}}, {"quantity": "the reaction energy, in eV", "methods_and_checks": ["Plane-wave PAW DFT on slabs in VASP 6.6.1, with no zero-point terms. A learned potential proposed the structures, r²SCAN+rVV10 converged them, and any other method is a single point on those. For five abstractions of H from silanes and germane by H or Br atoms in the gas, whose measured activation energies are 0.03 to 0.22 eV, r²SCAN+rVV10 and HSE06-D3(BJ) gave no barrier, and CCSD(T) on r²SCAN+rVV10's paths was 67% too low, so all missed our mark. These checks, and any counts of repeated searches, are from calculations in our DFT code, another code. The quickest 26 of 28 steps that were searched afresh in both codes had the same sort of outcome, though in one a search found only a part of the path. Their r²SCAN+rVV10 barriers and other energies differed by a mean 0.018 eV (under 2%), and by at most 0.05 eV but for two reaction energies (0.13 and 0.28 eV), whose searches probably found different products. The other 2 weren't compared. RPBE has no dispersion term, so can put a state that dispersion binds, as it does a large adsorbed molecule, far too high. The methods' agreement is therefore also counted without it. A value “on a cluster” is a hybrid's on the slab, corrected to the named method on a cluster that is cut from it, and so isn't independent of that hybrid's."], "members": [{"member": "4H-SiC(0001), with one H on each top Si atom; site 1; (*C)₃Si", "note": "Its own record lists a doubt.", "r²SCAN+rVV10": -4.07, "CCSD(T) on a cluster": -4.28, "HSE06-D3(BJ)": -4.07, "rev-vdW-DF2": -3.77, "RPBE": -3.66, "ωB97M-V on a cluster": -4.27}, {"member": "Ge(100)-(2×1), with one H on each dimer atom; site 1; (*Ge)₂(*GeH)Ge", "note": "Its own record lists a doubt.", "r²SCAN+rVV10": -2.28, "HSE06-D3(BJ)": -2.27, "rev-vdW-DF2": -2.04, "RPBE": -2.07, "ωB97M-V on a cluster": -2.29}, {"member": "Ge(110), with one H on each top Ge atom; site 1; (*Ge)(*GeH)₂Ge", "note": "Its own record lists a doubt.", "r²SCAN+rVV10": -2.32, "HSE06-D3(BJ)": -2.3, "rev-vdW-DF2": -2.08, "RPBE": -2.08, "ωB97M-V on a cluster": -2.32}, {"member": "Ge(111), with one H on each top Ge atom; site 1; (*Ge)₃Ge", "note": "Its own record lists a doubt.", "r²SCAN+rVV10": -2.32, "HSE06-D3(BJ)": -2.3, "rev-vdW-DF2": -2.08, "RPBE": -2.09, "ωB97M-V on a cluster": -2.32}, {"member": "Si(100)-(2×1), with one Cl on each dimer atom; site 1; (*Si)₂(*SiCl)Si", "note": "Its own record lists a doubt.", "r²SCAN+rVV10": -3.19, "CCSD(T) on a cluster": -3.27, "HSE06-D3(BJ)": -3.12, "rev-vdW-DF2": -2.95, "RPBE": -2.94, "ωB97M-V on a cluster": -3.25}, {"member": "Si(100)-(2×1), with one F on each dimer atom; site 1; (*Si)₂(*SiF)Si", "note": "Its own record lists a doubt.", "r²SCAN+rVV10": -3.15, "CCSD(T) on a cluster": -3.24, "HSE06-D3(BJ)": -3.09, "rev-vdW-DF2": -2.91, "RPBE": -2.9, "ωB97M-V on a cluster": -3.22}, {"member": "Si(100)-(2×1), with one H on each dimer atom; site 1; (*Si)₂(*SiH)Si", "note": "Its own record lists a doubt.", "r²SCAN+rVV10": -3.25, "CCSD(T) on a cluster": -3.35, "HSE06-D3(BJ)": -3.2, "rev-vdW-DF2": -3.02, "RPBE": -3.01, "ωB97M-V on a cluster": -3.33}, {"member": "Si(110), with one H on each top Si atom; site 1; (*Si)(*SiH)₂Si", "note": "Its own record lists a doubt.", "r²SCAN+rVV10": -3.24, "CCSD(T) on a cluster": -3.33, "HSE06-D3(BJ)": -3.17, "rev-vdW-DF2": -3.02, "RPBE": -2.98, "ωB97M-V on a cluster": -3.3}, {"member": "Si(111), with one H on each top Si atom; site 1; (*Si)₃Si", "note": "Its own record lists a doubt.", "r²SCAN+rVV10": -3.25, "CCSD(T) on a cluster": -3.34, "HSE06-D3(BJ)": -3.18, "rev-vdW-DF2": -3.03, "RPBE": -3.0, "ωB97M-V on a cluster": -3.31}, {"member": "Si₀.₅Ge₀.₅(100)-(2×1), with one H on each dimer atom; site 1; (*Ge)₂(*SiH)Ge", "note": "Its own record lists a doubt.", "r²SCAN+rVV10": -2.29, "HSE06-D3(BJ)": -2.27, "rev-vdW-DF2": -2.08, "RPBE": -2.1, "ωB97M-V on a cluster": -2.29}], "agreement": {"margin": 0.03, "all methods but CCSD(T) on a cluster and RPBE and ωB97M-V on a cluster": {"on_each_member's_sign": {"agree": 10, "disagree": 0}, "on_each_pair's_order": {"agree": 35, "disagree": 0, "too_close_to_tell": 10}}, "all methods": {"on_each_member's_sign": {"agree": 10, "disagree": 0}, "on_each_pair's_order": {"agree": 35, "disagree": 0, "too_close_to_tell": 10}}, "HSE06-D3(BJ) against r²SCAN+rVV10": {"on_each_member's_sign": {"agree": 10, "disagree": 0}, "on_each_pair's_order": {"agree": 35, "disagree": 0, "too_close_to_tell": 10}, "mean_difference": 0.039, "mean_absolute_difference_as_percent_of_the_mean_size": 1.3, "mean_absolute_difference_in_changes_between_members_as_percent_of_their_mean_size": 4.8}, "rev-vdW-DF2 against r²SCAN+rVV10": {"on_each_member's_sign": {"agree": 10, "disagree": 0}, "on_each_pair's_order": {"agree": 38, "disagree": 0, "too_close_to_tell": 7}, "mean_difference": 0.238, "mean_absolute_difference_as_percent_of_the_mean_size": 8.1, "mean_absolute_difference_in_changes_between_members_as_percent_of_their_mean_size": 3.6}, "RPBE against r²SCAN+rVV10": {"on_each_member's_sign": {"agree": 10, "disagree": 0}, "on_each_pair's_order": {"agree": 36, "disagree": 0, "too_close_to_tell": 9}, "mean_difference": 0.253, "mean_absolute_difference_as_percent_of_the_mean_size": 8.6, "mean_absolute_difference_in_changes_between_members_as_percent_of_their_mean_size": 8.2}, "ωB97M-V on a cluster against r²SCAN+rVV10": {"on_each_member's_sign": {"agree": 10, "disagree": 0}, "on_each_pair's_order": {"agree": 35, "disagree": 0, "too_close_to_tell": 10}, "mean_difference": -0.054, "mean_absolute_difference_as_percent_of_the_mean_size": 1.8, "mean_absolute_difference_in_changes_between_members_as_percent_of_their_mean_size": 9.4}, "CCSD(T) on a cluster against r²SCAN+rVV10": {"on_each_member's_sign": {"agree": 6, "disagree": 0}, "on_each_pair's_order": {"agree": 11, "disagree": 0, "too_close_to_tell": 4}, "mean_difference": -0.11, "mean_absolute_difference_as_percent_of_the_mean_size": 3.3, "mean_absolute_difference_in_changes_between_members_as_percent_of_their_mean_size": 14.2}}}]}